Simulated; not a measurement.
{"formula": "Ag2Au3Zn6", "space_group": "Cmmm", "property": "Mössbauer parameters", "of": {"nucleus": "197Au"}, "method": {"name": "r²SCAN", "program": "dft", "known_error": "Those of linear gold(I) were 11 to 38% too small, and those of square-planar gold(III) up to 1.9 mm/s off, most of all where the measured one is near zero."}, "notes": ["Spin–orbit coupling is left out, which can move the gradients at and beside Au. In our tests it moved some heavy elements' by next to nothing, and Bi's in Bi₂Se₃ by over half."], "values": {"sites": {"Au1": {"isomer_shift_mm_per_s": null, "quadrupole_splitting_mm_per_s": 2.89, "Vzz_1e21_V_per_m2": 27.2, "asymmetry": 0.02, "Vzz_axis": "along b"}, "Au2": {"isomer_shift_mm_per_s": null, "quadrupole_splitting_mm_per_s": -1.51, "Vzz_1e21_V_per_m2": -13.9, "asymmetry": 0.37, "Vzz_axis": "along c (towards a neighbouring Au)"}}}, "structure": {"cell": {"a": 8.473, "b": 14.706, "c": 2.858}, "sites": [["Ag", "4g", 0.2156, 0, 0], ["Au", "2c", 0.5, 0, 0.5], ["Au", "4i", 0, 0.2464, 0], ["Zn", "4j", 0, 0.0934, 0.5], ["Zn", "8q", 0.2034, 0.3451, 0.5]], "relaxed_in": "r²SCAN", "starting_structure": "a calculated one from the Alexandria database"}, "ground_state": {"method": "r²SCAN", "program": "dft", "energy_above_hull_meV_per_atom": 98, "magnetic_order": "none"}, "notes_on_the_results": {"notes": ["The parameters are for atoms at rest. Velocities are for the γ ray of 77.3 keV. The splitting has the sign of eQVzz, for the ground level's tabulated quadrupole moment Q of +547 mb (Stone, IAEA, INDC(NDS)-0833, 2021). A site's number counts its element's sites in the structure's order.", "At Au1 the isomer shift comes out as +1.94 mm/s.", "At Au2 the isomer shift comes out as +2.15 mm/s.", "By Löwdin's projections in the DFT code, Au1's d orbitals hold 9.82 electrons, and dxy + dx²−y² − (dxz + dyz)/2 − dz² is −0.01, with z along the axis of Vzz; Au2's d orbitals hold 9.78 electrons, and dxy + dx²−y² − (dxz + dyz)/2 − dz² is +0.02, with z along the axis of Vzz. These counts move charge from anions to cations, so they compare only between sites with like neighbours, and to about 0.03 electron. A positive imbalance makes Vzz more positive, but uneven p orbitals, which aren't counted, often outweigh it.", "The isomer shift is against a source in Pt, from the density at the nucleus by a straight line that is fitted to the measured shifts of 12 sites. It misses those by nearly a fifth of their range, so the shift isn't given as a value."]}, "run_times": {"this_property": ["r²SCAN single point with electric field gradients (11 atoms, 1,152 k-points): 56 s on 4 vCPUs (Intel Xeon).", "r²SCAN single point with electric field gradients on a coarser k-mesh as a check (11 atoms, 480 k-points): 20 s on 4 vCPUs (Intel Xeon).", "r²SCAN single point (11 atoms, 480 k-points): 79 s on 4 vCPUs (Intel Xeon).", "Together these used 10 vCPU-minutes."]}}